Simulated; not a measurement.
{"formula": "CoTi3S6", "space_group": "P6_322", "property": "relaxed structure and formation energy", "method": {"name": "r²SCAN", "program": "dft", "known_error": "On magnetic metals in our tests, it missed measured formation enthalpies by 0.08 eV per atom and volumes by 2% on average. Its competing phases and elements may have used any of our builds. Put on one zero, their energies agreed within 0.13 meV per atom in nine of ten, but about one magnetic run in fifty ended in another state."}, "notes": ["A learned potential took the relaxation's first steps, and DFT finished it. No distortion of lower symmetry was looked for, except any that an order of spins or orbitals brings, so the crystal may be unstable against one.", "The hull is built from a list of measured and predicted phases of these elements, in the same method. Most of those were relaxed by a learned potential and then loosely by DFT, which in a few left the potential's cell as it was.", "In our tests the cohesive energies of 22 transition metals missed by 0.4 eV per atom on average, and a compound carries its elements' errors in proportion.", "The states at the Fermi level are averaged over about 0.1 eV.", "A label such as Ti1 counts that element's sites, in the structure's order.", "The relaxed crystal is itself among the listed phases, one from the Materials Project.", "Without a U, r²SCAN can turn an insulating sulfide or selenide with moments into a metal, as r²SCAN did GaV₄S₈ in our tests, though most such metals had no gap in HSE06 either.", "r²SCAN can give a metal moments that are too large, or that the real one lacks, and can choose the wrong order."], "structure": {"cell": {"a": 5.799, "c": 11.846}, "sites": [["Co", "2c", "1/3", "2/3", 0.25], ["Ti", "2a", 0, 0, 0], ["Ti", "4f", "1/3", "2/3", 0.5042], ["S", "12i", 0.0077, 0.3385, 0.1267]], "relaxed_in": "r²SCAN", "before_relaxation": {"source": "a calculated one from the Alexandria database", "space_group": "P6_322", "cell": {"a": 5.764, "c": 11.438}, "sites": [["Co", "2c", "1/3", "2/3", 0.25], ["Ti", "2a", 0, 0, 0], ["Ti", "4f", "1/3", "2/3", 0.5054], ["S", "12i", 0.0111, 0.3413, 0.1318]]}}, "values": {"formation_energy_eV_per_atom": -1.32, "energy_above_hull_meV_per_atom": 85, "cohesive_energy_eV_per_atom": 4.97, "band_gap_eV": 0.0, "states_at_fermi_level_per_eV_per_atom": 0.38, "unenhanced_sommerfeld_coefficient_mJ_per_K2_per_mol_of_atoms": 0.9, "density_g_per_cm3": 3.8, "volume_Å3_per_atom": 17.25, "magnetic_order": "ferrimagnetic", "kind_of_order_is_decided_in_this_method": true, "net_moment_μB_per_formula_unit": 1.0, "dimensions_of_bonding": 3, "is_polar": false, "nearest_neighbours_Å": {"Co–S": 2.39, "Ti–S": 2.44}, "neighbours": {"Co": "6 S at 2.39 Å and 2 Ti at 3.01 Å [CoS₆ octahedron, angles 87 to 94°]", "Ti1": "6 S at 2.45 Å and 6 Ti at 3.35 Å [TiS₆ trigonal prism]", "Ti2": "6 S (3 at 2.44 and 3 at 2.45 Å), 1 Co at 3.01 Å and 6 Ti at 3.35 Å [TiS₆ trigonal prism]", "S": "1 Co at 2.39 Å and 3 Ti (1 at 2.44 and 2 at 2.45 Å)"}, "lowest_mixture_of_other_formulas": [{"formula": "CoTi4S8", "space_group": "C2/m", "share_of_atoms": 0.65, "formation_energy_eV_per_atom": -1.432, "structure_is_from": "the Materials Project"}, {"formula": "CoTi2S4", "space_group": "C2/m", "share_of_atoms": 0.35, "formation_energy_eV_per_atom": -1.343, "structure_is_from": "the Materials Project"}], "energy_above_that_mixture_meV_per_atom": 80}, "measured": ["Measured on Co0.3333TiS2 (alloy): Sommerfeld coefficient 9 mJ/(K²·mol of atoms).", "Measured on Co0.3333TiS2 (alloy): band gap 0 eV (a metal, no gap).", "Measured on CoTi3S6 (phase not stated): saturation moment per atom 0.05 μB (saturation moment, per intercalated metal atom)."], "notes_on_the_results": {"notes": ["Through its 6 S, Co shares faces with 2 Ti, and corners with 12 Ti. Through its 6 S, Ti1 shares edges with 6 Ti, and corners with 6 Co. Through its 6 S, Ti2 shares a face with 1 Co, edges with 6 Ti, and corners with 3 Co.", "The formation energy is relative to ferromagnetic fcc Co (lower in r²SCAN than its usual form), ω-Ti (lower in r²SCAN than its usual form) and orthorhombic S₈.", "The crystal lies 85 meV per atom above another structure of this formula, one built by analogy with a form of NiTi₃S₆, in space group P-31c. That structure has a formation energy of −1.406 eV per atom and 17.2 Å³ per atom, and is listed with 20 atoms in its primitive cell. On its own mesh of k-points, that structure's gap is zero in r²SCAN (a full calculation may find another magnetic order, and a gap that differs by about 1 eV)."]}, "run_times": {"relaxation_and_ground_state": ["The learned potential PET-OMat, first guess at the structure, which DFT may not use (20 atoms): 11 s on 4 vCPUs (AMD EPYC).", "r²SCAN single point, 3 runs (20 atoms): from 33 s (196 k-points, light settings) to 45 s (32 k-points, spin-polarised) on 4 vCPUs (Intel Xeon), summing to 1.9 min.", "r²SCAN single point, 11 runs (spin-polarised): from 14 s (20 atoms, 192 k-points, light settings) to 3.0 min (40 atoms, 225 k-points) on 16 vCPUs (Intel Xeon), summing to 12 min.", "r²SCAN relaxation, 2 runs (spin-polarised): 76 s (20 atoms, 196 k-points, 8 steps) and 96 s (40 atoms, 98 k-points, 5 steps) on 16 vCPUs (Intel Xeon).", "r²SCAN single point (20 atoms, 196 k-points, spin-polarised, light settings): 84 s on 16 vCPUs (Intel Xeon).", "r²SCAN single point with band energies, 2 runs (20 atoms, 405 k-points, spin-polarised): 40 s (bands at 18 k-points) and 89 s (bands at 76 k-points) on 16 vCPUs (Intel Xeon).", "Together these used 5.1 vCPU-hours."]}}